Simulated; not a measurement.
{"what": "The passage of one Ag atom through monolayer 1H-MoSe₂ with two Se vacancies, one in each face and as close as they can be.", "series": ["Metals through monolayer 1H-MoSe₂ with two Se vacancies, one in each face and as close as they can be (the metal changes)", "Ag through openings in monolayer 1H-MoSe₂ (the opening changes)", "Ag through sheets with two chalcogen vacancies, one in each face and as close as they can be (the sheet changes)"], "method": "Plane-wave PAW DFT in our DFT code, with a smooth cutoff about 450 eV, Gaussian smearing of 0.01 eV, a dipole correction and a search for lower electronic states at each minimum and top. Structures, and every value that names no other method, are from r²SCAN+rVV10 on Γ alone, at its own lattice constant. The values of HSE06+rVV10, rev-vdW-DF2, RPBE are single points at those structures, and not their own minima or saddles. HSE06's rVV10 has our DFT code's own fitted damping. RPBE has no dispersion. Each value under energies includes the change that r²SCAN+rVV10 gave on a Γ-centred 3×3 k-mesh. The periodic cell is neutral, with one guest, and the sheet free-standing, with no substrate, metal film or field. Energies are static, with no zero-point or thermal terms, and with collinear spin and no spin–orbit coupling.", "search": "The learned potential PET-MAD-S 1.6 proposed the structures: it dropped the atom on up to ten spots of each face (or of one, where they're alike) and put it at 16 random places in the sheet, all within 2.5 Å of the defect's middle, and relaxed 14 ways through, of which 2 had their minima relaxed in DFT. The minima and tops given here were then relaxed in r²SCAN+rVV10, with every atom free and the cell fixed, the tops by a climbing elastic band. The atom was also dropped into the widest channel in r²SCAN+rVV10 itself. The path is the lowest over all those hops, which may be joined through copies by symmetry. Hops that looked far lower than the highest weren't climbed. No path was tried on which the atom stays behind in place of one of the sheet's, so a lower route may exist.", "lab_check": "The barriers are unchecked, as we found no measured one for a metal's passage through a known opening. Against related measurements, mostly on supported sheets or bulk crystals, r²SCAN+rVV10 missed two of our marks. Taking a top under the free atom's energy plus 0.3 eV as passable, it gave 4 of 5 reported outcomes (3 of them inferred with DFT's help), but not the only one that was blocked, Au at bilayer silica. For K on graphene it gave a binding 46% (0.46 eV) stronger, and a height just over 7% lower, than those on graphite, against marks of 25% and 7%. It met our marks on 6 bond lengths in graphene's holes (1.2% off on average; 4 are EXAFS fits of N-doped carbon powders) and on adatoms' sites and magnetism (5 of 6 right, but not Co's site).", "known_errors": "The search can miss a lower path or minimum. A second one, with other random starts and twice the effort, moved 5 of 58 random cases' barriers by over 0.1 eV: one down by 0.4 eV (53%), and four up by 8 to 14%. Another learned potential led DFT to a barrier over 0.1 eV lower in 2 of 27 (by 4 to 5%), and to such a deeper minimum in 1 of 28 (by 7% of its binding). Cells about twice as large moved 10 barriers by 0.05 eV on average (1.5% of their mean, but 45% of the smallest), and their binding energies by up to 7%, though the cases that depend most on the k-mesh weren't among them. In 4 cases VASP, on the same structures, differed by up to 0.02 eV in the barrier (at most 8%) and up to 0.13 eV in the binding energy (29% of that one).", "definitions": "A minimum counts if the guest has pulled none of the sheet's atoms from its place and lies within 3.3 Å of the defect's axis, or else only where no other was found. A landing is the lowest such one that an atom dropped from that side relaxed into, which can lie within the sheet, or at which the proposed paths stopped at over 2.2 Å from the middle on that side, if the way from there has the same top. A barrier is the path's top over that landing, so it leaves out the energy to get away again afterwards. The binding energy is the free atom's and the empty sheet's, less that of the deepest minimum that counts, which needn't lie on the path. A height is over the sheet's middle plane, as that lies about the atom. The solid metal is fcc Ag.", "empty_sheet": {"cell": "Mo27Se52", "unstrained_lattice_constant_A": 3.304, "faces_are_alike": true, "widest_straight_channel_radius_to_the_nuclei_A": 1.78, "cell_moment_muB": {"r²SCAN+rVV10": 0.0, "HSE06+rVV10": 0.0, "rev-vdW-DF2": 0.0, "RPBE": 0.0}, "highest_filled_and_lowest_empty_level_from_the_upper_vacuum_eV": {"r²SCAN+rVV10": [-5.6, -4.43], "HSE06+rVV10": [-5.84, -4.25]}, "about": "This is the lowest form that was found from starts near the plain cut. One whose atoms have hopped to other sites could be lower.", "largest_move_as_the_opening_relaxed_A": 0.28}, "free_atom_moment_muB": {"r²SCAN+rVV10": 1.0, "HSE06+rVV10": 1.0, "rev-vdW-DF2": 1.0, "RPBE": 1.0}, "energies": {"barrier_from_above_eV": {"r²SCAN+rVV10": 2.69, "HSE06+rVV10": 2.25, "rev-vdW-DF2": 2.75, "RPBE": 3.05}, "binding_energy_eV": {"r²SCAN+rVV10": 2.5, "HSE06+rVV10": 2.56, "rev-vdW-DF2": 2.09, "RPBE": 1.33}, "top_over_the_free_atom_eV": {"r²SCAN+rVV10": 0.19, "HSE06+rVV10": -0.31, "rev-vdW-DF2": 0.66, "RPBE": 1.73}, "deepest_minimum_over_the_solid_metal_eV": {"r²SCAN+rVV10": 0.67}, "top_over_the_solid_metal_eV": {"r²SCAN+rVV10": 3.36}, "deepest_minimum_over_an_adatom_on_the_perfect_sheet_eV": {"r²SCAN+rVV10": -1.65, "HSE06+rVV10": -1.83, "rev-vdW-DF2": -1.39, "RPBE": -1.16}, "top_over_an_adatom_on_the_perfect_sheet_eV": {"r²SCAN+rVV10": 1.04, "HSE06+rVV10": 0.42, "rev-vdW-DF2": 1.36, "RPBE": 1.89}}, "agreement": {"barrier_from_above": "The 4 functionals span 0.80 eV (30% of r²SCAN+rVV10's value), and agree on the sign.", "binding_energy": "The 4 functionals span 1.23 eV (49% of r²SCAN+rVV10's value), and agree on the sign.", "top_over_the_free_atom": "The 4 functionals span 2.04 eV (1074% of r²SCAN+rVV10's value), and differ in sign."}, "rates": {"about": "log₁₀ of the passages a second of an atom at the upper landing, by Arrhenius's law with an assumed, and not calculated, attempt frequency of 10¹³ per second. It leaves out getting away on the far side, and the atom's leaving by easier ways.", "at_100_C": {"r²SCAN+rVV10": -23.3, "HSE06+rVV10": -17.4, "rev-vdW-DF2": -24.1, "RPBE": -28.2, "spread_in_decades": 10.8}, "at_400_C": {"r²SCAN+rVV10": -7.1, "HSE06+rVV10": -3.8, "rev-vdW-DF2": -7.6, "RPBE": -9.8, "spread_in_decades": 6.0}}, "landing_from_above": {"height_A": 2.24, "nearest_neighbours_A": {"Mo": [2.79, 2.82, 2.82]}, "guest_hirshfeld_moment_muB": 0.02, "guest_bader_charge_e": 0.12, "largest_move_of_a_sheet_atom_A": 0.14, "cell_moment_muB": {"r²SCAN+rVV10": 1.0, "HSE06+rVV10": 1.0, "rev-vdW-DF2": 1.0, "RPBE": 1.0}, "highest_filled_and_lowest_empty_level_from_the_upper_vacuum_eV": {"r²SCAN+rVV10": [-4.76, -4.16], "HSE06+rVV10": [-5.15, -3.98]}}, "top_of_the_path": {"height_A": 0.0, "nearest_neighbours_A": {"Mo": [2.59, 2.61, 2.63]}, "guest_hirshfeld_moment_muB": 0.03, "guest_bader_charge_e": -0.26, "sheet_bonds_opened": ["Mo–Mo from 2.82 to 4.94 Å", "Mo–Mo from 2.82 to 4.83 Å", "Mo–Mo from 2.82 to 3.47 Å"], "sheet_bonds_made": ["Mo–Mo from 3.49 to 2.51 Å", "Mo–Mo from 3.49 to 2.52 Å", "Mo–Se from 4.40 to 2.68 Å", "Mo–Se from 4.40 to 2.68 Å"], "largest_move_of_a_sheet_atom_A": 1.76, "cell_moment_muB": {"r²SCAN+rVV10": 1.0, "HSE06+rVV10": 1.0, "rev-vdW-DF2": 1.0, "RPBE": 1.0}, "highest_filled_and_lowest_empty_level_from_the_upper_vacuum_eV": {"r²SCAN+rVV10": [-5.13, -4.77], "HSE06+rVV10": [-5.37, -4.66]}, "energy_of_bending_the_sheet_alone_eV": 3.56}, "path": {"about": "From above to below, in r²SCAN+rVV10, without the finer mesh. Energies count from the landing from above, and the images' include the smearing's entropy.", "steps": [{"minimum_eV": 0.0, "height_A": 2.24, "nearest_neighbours_A": {"Mo": [2.79, 2.82, 2.82]}}, {"hop": "climbed", "top_eV": 2.66, "images_height_A": [2.24, 1.99, 1.63, 1.4, 0.88, 0.0, -0.64, -1.25], "images_eV": [0.0, 0.59, 2.15, 2.11, 2.2, 2.66, 2.48, 2.04], "images_cell_moment_muB": [1.0, 1.0, 1.0, 1.0, 1.0, 1.0, 1.0, 1.0]}, {"minimum_eV": 2.04, "height_A": -1.25, "nearest_neighbours_A": {"Mo": [2.7, 2.71, 2.76], "Se": [2.84, 2.85]}}, {"hop": "climbed", "top_eV": 2.37, "images_height_A": [-1.25, -1.71, -1.87, -2.12, -2.24], "images_eV": [2.04, 2.37, 1.39, 0.25, 0.0], "images_cell_moment_muB": [1.0, 1.0, 1.0, 1.0, 1.0]}, {"minimum_eV": 0.0, "height_A": -2.24, "nearest_neighbours_A": {"Mo": [2.79, 2.82, 2.82]}}], "crosses_this_far_from_the_axis_A": 0.8, "higher_paths_tops_eV": [3.47]}, "structures": {"about": "Cartesian positions in Å, from r²SCAN+rVV10, of the guest and of 24 of the sheet's atoms about its way.", "cell": [[14.866, 8.583, 0.0], [-14.866, 8.583, 0.0], [0.0, 0.0, 17.0]], "empty": ["Mo 3.24 -1.87 0.00", "Mo 1.41 0.81 0.00", "Se 3.15 0.02 1.65", "Se 3.15 0.02 -1.65", "Mo 4.89 0.96 0.00", "Mo -1.41 0.81 0.00", "Mo -3.28 3.76 0.00", "Se -1.59 2.72 1.65", "Se -1.59 2.72 -1.65", "Mo 0.00 3.74 0.00", "Se 1.59 2.72 1.65", "Se 1.59 2.72 -1.65", "Mo 3.28 3.76 0.00", "Mo -1.62 -4.72 0.00", "Mo -3.24 -1.87 0.00", "Se -1.56 -2.74 1.65", "Se -1.56 -2.74 -1.65", "Mo 1.62 -4.72 0.00", "Mo 0.00 -1.63 0.00", "Se 1.56 -2.74 1.65", "Se 1.56 -2.74 -1.65", "Mo -4.89 0.96 0.00", "Se -3.15 0.02 1.65", "Se -3.15 0.02 -1.65"], "landing_from_above": ["Ag 0.00 0.04 2.25", "Mo 3.28 -1.88 0.01", "Mo 1.55 0.80 0.02", "Se 3.25 0.01 1.68", "Se 3.22 0.00 -1.66", "Mo 4.93 0.95 0.00", "Mo -1.55 0.79 0.02", "Mo -3.29 3.77 0.00", "Se -1.61 2.74 1.65", "Se -1.60 2.72 -1.63", "Mo 0.00 3.75 0.01", "Se 1.62 2.75 1.65", "Se 1.61 2.73 -1.63", "Mo 3.29 3.77 0.00", "Mo -1.62 -4.71 0.00", "Mo -3.28 -1.88 0.01", "Se -1.59 -2.76 1.66", "Se -1.58 -2.73 -1.64", "Mo 1.62 -4.71 0.00", "Mo -0.01 -1.64 0.02", "Se 1.59 -2.75 1.66", "Se 1.57 -2.72 -1.64", "Mo -4.93 0.95 0.00", "Se -3.25 0.00 1.68", "Se -3.22 0.00 -1.66"], "top_of_the_path": ["Ag 0.63 0.41 0.00", "Mo 3.27 -1.92 0.00", "Mo 2.95 1.65 0.00", "Se 3.47 -0.09 1.72", "Se 3.47 -0.09 -1.72", "Mo 5.26 0.65 0.00", "Mo -1.93 0.91 0.00", "Mo -3.30 3.78 0.00", "Se -1.65 2.80 1.68", "Se -1.65 2.80 -1.68", "Mo -0.07 3.84 0.00", "Se 1.61 2.98 1.69", "Se 1.61 2.98 -1.69", "Mo 3.18 4.17 0.00", "Mo -1.73 -4.74 0.00", "Mo -3.33 -1.91 0.00", "Se -1.72 -2.85 1.71", "Se -1.72 -2.85 -1.71", "Mo 1.64 -4.72 0.00", "Mo -0.13 -2.06 0.00", "Se 1.59 -2.80 1.68", "Se 1.59 -2.80 -1.68", "Mo -4.99 0.88 0.00", "Se -3.36 -0.07 1.73", "Se -3.36 -0.07 -1.73"]}, "run_times": ["relaxation with r²SCAN+rVV10 in our DFT code (3 atoms): 7 s on 8 vCPUs (AMD EPYC).", "starting structures, relaxed by the learned potential PET-MAD-S 1.6 (79 atoms): 41 s on 4 vCPUs (AMD EPYC).", "r²SCAN+rVV10 relaxations in our DFT code, with searches for lower electronic states, 18 runs (79 to 80 atoms): 153 to 645 s each on 16 vCPUs (AMD EPYC).", "a search for resting places and paths, by the learned potential PET-MAD-S 1.6 (80 atoms): 1,104 s on 8 vCPUs (AMD EPYC).", "r²SCAN+rVV10 climbing elastic band in our DFT code, with a search for lower electronic states at its top, 3 runs (80 atoms): 1,922 to 3,553 s each on 16 vCPUs (AMD EPYC).", "single points in our DFT code, with searches for lower electronic states, by r²SCAN+rVV10, rev-vdW-DF2, RPBE, 4 runs (1 to 80 atoms): 30 to 2,188 s each on 16 vCPUs (AMD EPYC).", "HSE06+rVV10 single point in our DFT code, started from r²SCAN+rVV10's, with searches for lower electronic states, 3 runs (79 to 80 atoms): 48 to 68 s each on one H200.", "single points in our DFT code, with searches for lower electronic states, by r²SCAN+rVV10 (79 atoms): 261 s on 16 vCPUs (AMD EPYC).", "HSE06+rVV10 single point in our DFT code, started from r²SCAN+rVV10's, with searches for lower electronic states (1 atoms): 14 s on one H100.", "r²SCAN+rVV10 relaxation of the solid metal in our DFT code (1 atoms): 7 s on 8 vCPUs (AMD EPYC)."]}